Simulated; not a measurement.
{"formula": "K2NiFe(CN)6", "space_group": "Fm-3m", "property": "electric field gradients and quadrupole couplings", "method": {"name": "r²SCAN", "program": "dft", "known_error": "In our tests on 74 crystals, none a known magnet or with a U, 83 quadrupole couplings lay typically 10% from the measured ones, but small ones can be far off, and in four salts with nearly degenerate d orbitals Fe's Mössbauer splittings were mostly 1.6 to 3 times too large."}, "notes": ["The gradients are for atoms at rest. Vzz is the tensor's principal value of largest size. A coupling is the size of eQVzz/h, for the isotope's tabulated quadrupole moment Q (Stone, IAEA, INDC(NDS)-0833, 2021).", "The gradients are those of the magnetic state, whose order, uneven filling of the orbitals or slight distortion can give a site a gradient or an asymmetry that the structure's symmetry forbids. Where it makes a site's atoms differ, the largest is given. An NQR line leaves out the hyperfine field of that order, which would split it.", "The remaining notes are on the crystal's structure and ground state.", "r²SCAN can choose the wrong magnetic order, or give one to a crystal that really has none."], "caution": "The crystal's structure or ground state is in some doubt; see the notes after the results.", "values": {"sites": {"K": {"Vzz_1e21_V_per_m2": 0.0}, "Ni": {"Vzz_1e21_V_per_m2": 0.0}, "Fe": {"Vzz_1e21_V_per_m2": 0.0}, "C": {"Vzz_1e21_V_per_m2": -6.01, "asymmetry": 0.0}, "N": {"Vzz_1e21_V_per_m2": -5.41, "asymmetry": 0.0, "Vzz_axis": "along ⟨100⟩ (towards a neighbouring C)", "isotope": "14N", "quadrupole_coupling_size_MHz": 2.67, "highest_NQR_line_MHz": 2.01}}}, "structure": {"cell": {"a": 10.159}, "sites": [["K", "8c", 0.25, 0.25, 0.25], ["Ni", "4a", 0, 0, 0], ["Fe", "4b", 0.5, 0.5, 0.5], ["C", "24e", 0.3156, 0, 0], ["N", "24e", 0.2007, 0, 0]], "relaxed_in": "r²SCAN", "starting_structure": "a calculated one from the Materials Project"}, "ground_state": {"method": "r²SCAN", "program": "dft", "energy_above_hull_meV_per_atom": 87, "magnetic_order": "ferromagnetic", "kind_of_order_is_decided_in_this_method": false}, "notes_on_the_results": {"notes": ["Among the atoms of N, Vzz lies along 3 different directions.", "By Löwdin's projections, N's p orbital along the axis of Vzz holds 1.47 electrons, and the two across it 1.25 each on average. These counts move charge from anions to cations, so they compare only between sites with like neighbours, and to about 0.03 electron. In our tests such counts followed large changes of a gradient, but not always those of about 10%.", "The remaining notes are on the crystal's structure and ground state.", "The magnetic order is undecided, since the lowest states are too close to rank with confidence. The spins lie 7.2 Å or more apart and hardly couple, so they would be paramagnetic at all but the lowest temperatures.", "The gap depends on the order: in r²SCAN and on the same k-points, another state, with opposed spins and no net moment, has a gap that is 0.09 eV wider.", "Without a U, the gap in r²SCAN of a compound with moments on an open d shell can be several times too narrow."]}, "run_times": {"this_property": ["r²SCAN single point with electric field gradients (16 atoms, 6×6×6 k-mesh, spin-polarised): 30 s on 4 vCPUs (AMD EPYC).", "r²SCAN single point (16 atoms, 6×6×6 k-mesh, spin-polarised): 30 s on 4 vCPUs (AMD EPYC).", "Together these used 4.0 vCPU-minutes."]}}